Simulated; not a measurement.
{"material": "Rh(001) on CeO₂(111) (fluorite structure)", "family": "metal films on oxides and halides", "design": {"metal": "Rh(001)", "substrate": "CeO2(111)"}, "interface": "Rh(001) on CeO₂(111) (fluorite structure)", "metal_structure": "fcc", "model": "A clean film on a clean face, at 0 K. It is strained to a common cell with at least six of its atoms to a layer, and never to a smaller one or a multiple of that, even where the two lattices match, so it usually meets the face at many different sites. The work of adhesion is the work to part them, or twice the metal's surface energy if that is less. The contact angle follows from it by the Young–Dupré equation.", "method": "r²SCAN+rVV10 with PAW at 450 eV, in the DFT code. The learned potential PET-MAD searched for the face's reconstruction and the film's placing, and DFT relaxed the lowest that it found, with the ceramic's lower half held and the film's outer layers rigid. There is no dipole correction. Each material's crystal and surface energy, and an insulator's band edges, were calculated once beforehand, and aren't among this design's timed runs.", "check_against_measurements": {"summary": "The work of adhesion was compared with published wetting, mostly read at second hand (Harding 1970, Ogino 1973, Li 1992, Gladkikh 2015, and others). Nearly all is of liquid drops, whose works were divided by 0.78, the median ratio of the liquids' measured tensions to the calculated surface energies. On 46 pairs, changes were 0.73 J/m² off, against 0.84 for predicting none, but changes of substrate alone were no better than predicting none, and Fe, Co and Ni on silica came out about 1 J/m² too low. So the least change is supported only for a change of metal. A single contact angle, fitted to all pairs, does better, at 0.60. Pairs that reacted in the laboratory were left out, though some are allowed here, such as Ti on MgO. The angle was not scored, and the height and the barrier are unchecked. Three pairs that were found later, on Y₂O₃ and BaTiO₃, were missed by 0.4 to 0.6 J/m², and leave those figures nearly as they are. Only 16 of the listed crystals were compared, so the rest are unchecked, as are films of Sb, Bi and compounds.", "properties": {"work of adhesion": {"bar": "missed, with an error in a change of 0.73 J/m² where at most 0.45 was allowed, and 73% of signs right where 80% were needed", "least_change_taken_as_resolved": "0.8 J/m²"}}, "failed": {"a work of adhesion's change between two substrates": "an error in a change of 0.68 J/m², against a bar of 0.45 and 0.60 for predicting no change"}}, "known_limit": "The work to part is the strained film's, while the metal's surface energy is the unstrained one. The contact angle, the cap on the work of adhesion and any interface energy therefore mix the two, and may be biased where the strain changes the film's area by over 5%, as it does in this cell. The size of that bias wasn't calculated.", "warnings": ["A barrier below about 1 eV may be no barrier at all, since r²SCAN's Fermi level stops near its own conduction edge, which lies up to 0.8 eV below HSE06's.", "There is no Hubbard U, and no spin unless the metal is a magnet, so electrons that pass to the oxide's cations are poorly described."], "work_of_adhesion_J_per_m2": 1.9, "work_to_part_J_per_m2": 1.9, "work_to_part_before_sides_relax_J_per_m2": 2.29, "work_to_part_by_PET_MAD_J_per_m2": 1.42, "given_back_as_sides_relax_J_per_m2": {"film": 0.06, "ceramic": 0.34}, "contact_angle_degrees": 113, "metal_surface_energy_J_per_m2": 3.08, "ceramic_surface_energy_mean_of_both_faces_J_per_m2": 1.06, "first_layer_above_highest_ceramic_atom_angstrom": 1.67, "first_layer_to_nearest_ceramic_atom": {"Rh–O": {"least_angstrom": 2.03, "mean_angstrom": 2.28, "film_atoms": 15, "film_atoms_near_the_least": 12, "near_means_within_angstrom": 0.35}, "Rh–Ce": {"least_angstrom": 2.86, "mean_angstrom": 3.15, "film_atoms": 15, "film_atoms_near_the_least": 9, "near_means_within_angstrom": 0.35}}, "in_the_top_angstrom_of_a_cell_of_the_bare_face": "1 O and 1 Ce", "area_angstrom2": 101.8, "film_principal_strains": [-0.0086, -0.046], "angle_as_laid_between_film_shortest_in_plane_bond_and_face_shortest_repeat_degrees": 0.0, "k_mesh": [3, 2, 1], "electron_barrier_with_HSE06_edges_eV": 0.87, "ceramic_HSE06_gap_on_its_mesh_eV": 3.7, "barrier_range_over_the_middle_atoms_eV": 0.23, "barrier_definition": "The bulk's HSE06 conduction edge, lined up on the electrostatic potential at the slab's middle atoms, less the slab's r²SCAN+rVV10 Fermi level. The range is the span of those atoms' line-ups. That span is between single sites of a thin, relaxed slab, and isn't the mean's error. In 173 test designs the innermost atoms alone moved the mean by at most about 0.25 eV.", "bulk_HSE06_and_r2SCAN_edges_seconds_on_16_CPUs": 5, "structure_relaxed_by_PET_MAD": {"cell_angstrom": [[7.666, 0.0, 0.0], [0.0, 13.279, 0.0], [0.0, 0.0, 26.59]], "elements": ["O", "O", "O", "O", "O", "O", "O", "O", "Ce", "Ce", "Ce", "Ce", "Ce", "Ce", "Ce", "Ce", "O", "O", "O", "O", "O", "O", "O", "O", "O", "O", "O", "O", "O", "O", "O", "O", "Ce", "Ce", "Ce", "Ce", "Ce", "Ce", "Ce", "Ce", "O", "O", "O", "O", "O", "O", "O", "O", "O", "O", "O", "O", "O", "O", "O", "O", "Ce", "Ce", "Ce", "Ce", "Ce", "Ce", "Ce", "Ce", "O", "O", "O", "O", "O", "O", "O", "O", "Rh", "Rh", "Rh", "Rh", "Rh", "Rh", "Rh", "Rh", "Rh", "Rh", "Rh", "Rh", "Rh", "Rh", "Rh", "Rh", "Rh", "Rh", "Rh", "Rh", "Rh", "Rh", "Rh", "Rh", "Rh", "Rh", "Rh", "Rh", "Rh", "Rh", "Rh", "Rh", "Rh", "Rh", "Rh", "Rh", "Rh", "Rh", "Rh", "Rh", "Rh", "Rh", "Rh", "Rh", "Rh", "Rh", "Rh", "Rh", "Rh", "Rh", "Rh", "Rh", "Rh", "Rh", "Rh", "Rh", "Rh", "Rh", "Rh", "Rh"], "positions_angstrom": [[3.832, 8.852, 5.5], [5.748, 12.172, 5.5], [3.832, 2.213, 5.5], [5.748, 5.532, 5.5], [7.665, 8.852, 5.5], [1.915, 12.172, 5.5], [7.665, 2.213, 5.5], [1.915, 5.532, 5.5], [1.915, 7.746, 6.263], [3.832, 11.066, 6.263], [1.915, 1.107, 6.263], [3.832, 4.426, 6.263], [5.748, 7.746, 6.263], [7.665, 11.066, 6.263], [5.748, 1.107, 6.263], [7.665, 4.426, 6.263], [7.665, 6.639, 7.05], [1.915, 9.959, 7.05], [7.665, 13.278, 7.05], [1.915, 3.319, 7.05], [3.832, 6.639, 7.05], [5.749, 9.959, 7.05], [3.832, 13.278, 7.05], [5.749, 3.319, 7.05], [1.915, 7.745, 8.576], [3.832, 11.065, 8.576], [1.915, 1.106, 8.576], [3.832, 4.426, 8.576], [5.749, 7.745, 8.576], [7.665, 11.065, 8.576], [5.749, 1.106, 8.576], [7.665, 4.426, 8.576], [0.0, 6.639, 9.373], [1.917, 9.959, 9.373], [0.0, 0.0, 9.373], [1.917, 3.32, 9.373], [3.833, 6.639, 9.373], [5.75, 9.959, 9.373], [3.833, 0.0, 9.373], [5.75, 3.32, 9.373], [3.834, 8.874, 10.194], [5.721, 12.197, 10.209], [3.833, 2.227, 10.238], [5.734, 5.509, 10.186], [7.667, 8.844, 10.164], [1.947, 12.195, 10.209], [7.667, 2.19, 10.198], [1.933, 5.508, 10.185], [7.667, 6.609, 11.698], [1.883, 9.992, 11.751], [7.667, 13.212, 11.818], [1.887, 3.291, 11.844], [3.83, 6.674, 11.733], [5.782, 9.992, 11.748], [3.83, 13.331, 11.9], [5.777, 3.293, 11.841], [3.832, 8.854, 12.498], [5.741, 12.146, 12.531], [3.833, 2.239, 12.611], [5.738, 5.56, 12.489], [7.663, 8.816, 12.462], [1.921, 12.143, 12.532], [7.664, 2.216, 12.526], [1.924, 5.56, 12.489], [1.88, 7.743, 13.329], [3.831, 11.026, 13.336], [1.717, 1.123, 13.667], [3.832, 4.501, 13.331], [5.781, 7.742, 13.326], [7.66, 10.829, 13.633], [5.933, 1.121, 13.657], [7.66, 4.638, 13.635], [8.954, 13.094, 15.313], [8.949, 10.464, 15.292], [8.953, 7.777, 15.26], [8.935, 5.079, 15.329], [8.969, 15.727, 15.333], [6.366, 13.094, 15.311], [6.372, 10.463, 15.291], [6.365, 7.778, 15.26], [6.384, 5.08, 15.331], [6.348, 15.729, 15.333], [11.492, 13.1, 15.437], [11.494, 10.405, 15.258], [11.492, 7.759, 15.423], [11.492, 5.113, 15.256], [11.492, 15.726, 15.469], [10.208, 14.402, 17.306], [10.2, 11.752, 17.255], [10.203, 9.129, 17.207], [10.204, 6.408, 17.221], [10.2, 3.8, 17.278], [7.654, 14.419, 17.288], [7.654, 11.796, 17.194], [7.656, 9.077, 17.222], [7.655, 6.468, 17.227], [7.655, 3.729, 17.222], [5.102, 14.402, 17.306], [5.109, 11.751, 17.255], [5.108, 9.128, 17.207], [5.106, 6.408, 17.222], [5.109, 3.8, 17.278], [8.932, 13.082, 19.196], [8.932, 10.427, 19.196], [8.932, 7.771, 19.196], [8.932, 5.115, 19.196], [8.932, 15.738, 19.196], [6.376, 13.082, 19.196], [6.376, 10.427, 19.196], [6.376, 7.771, 19.196], [6.376, 5.115, 19.196], [6.376, 15.738, 19.196], [11.487, 13.082, 19.196], [11.487, 10.427, 19.196], [11.487, 7.771, 19.196], [11.487, 5.115, 19.196], [11.487, 15.738, 19.196], [10.209, 14.41, 21.09], [10.209, 11.754, 21.09], [10.209, 9.099, 21.09], [10.209, 6.443, 21.09], [10.209, 3.787, 21.09], [7.654, 14.41, 21.09], [7.654, 11.754, 21.09], [7.654, 9.099, 21.09], [7.654, 6.443, 21.09], [7.654, 3.787, 21.09], [5.098, 14.41, 21.09], [5.098, 11.754, 21.09], [5.098, 9.099, 21.09], [5.098, 6.443, 21.09], [5.098, 3.787, 21.09]]}, "structure_relaxed_by_DFT": {"cell_angstrom": [[7.666, 0.0, 0.0], [0.0, 13.279, 0.0], [0.0, 0.0, 26.59]], "elements": ["O", "O", "O", "O", "O", "O", "O", "O", "Ce", "Ce", "Ce", "Ce", "Ce", "Ce", "Ce", "Ce", "O", "O", "O", "O", "O", "O", "O", "O", "O", "O", "O", "O", "O", "O", "O", "O", "Ce", "Ce", "Ce", "Ce", "Ce", "Ce", "Ce", "Ce", "O", "O", "O", "O", "O", "O", "O", "O", "O", "O", "O", "O", "O", "O", "O", "O", "Ce", "Ce", "Ce", "Ce", "Ce", "Ce", "Ce", "Ce", "O", "O", "O", "O", "O", "O", "O", "O", "Rh", "Rh", "Rh", "Rh", "Rh", "Rh", "Rh", "Rh", "Rh", "Rh", "Rh", "Rh", "Rh", "Rh", "Rh", "Rh", "Rh", "Rh", "Rh", "Rh", "Rh", "Rh", "Rh", "Rh", "Rh", "Rh", "Rh", "Rh", "Rh", "Rh", "Rh", "Rh", "Rh", "Rh", "Rh", "Rh", "Rh", "Rh", "Rh", "Rh", "Rh", "Rh", "Rh", "Rh", "Rh", "Rh", "Rh", "Rh", "Rh", "Rh", "Rh", "Rh", "Rh", "Rh", "Rh", "Rh", "Rh", "Rh", "Rh", "Rh"], "positions_angstrom": [[3.832, 8.852, 5.5], [5.748, 12.172, 5.5], [3.832, 2.213, 5.5], [5.748, 5.532, 5.5], [7.665, 8.852, 5.5], [1.915, 12.172, 5.5], [7.665, 2.213, 5.5], [1.915, 5.532, 5.5], [1.915, 7.746, 6.263], [3.832, 11.066, 6.263], [1.915, 1.107, 6.263], [3.832, 4.426, 6.263], [5.748, 7.746, 6.263], [7.665, 11.066, 6.263], [5.748, 1.107, 6.263], [7.665, 4.426, 6.263], [7.665, 6.639, 7.05], [1.915, 9.959, 7.05], [7.665, 13.278, 7.05], [1.915, 3.319, 7.05], [3.832, 6.639, 7.05], [5.749, 9.959, 7.05], [3.832, 13.278, 7.05], [5.749, 3.319, 7.05], [1.915, 7.745, 8.576], [3.832, 11.065, 8.576], [1.915, 1.106, 8.576], [3.832, 4.426, 8.576], [5.749, 7.745, 8.576], [7.665, 11.065, 8.576], [5.749, 1.106, 8.576], [7.665, 4.426, 8.576], [0.0, 6.639, 9.373], [1.917, 9.959, 9.373], [0.0, 0.0, 9.373], [1.917, 3.32, 9.373], [3.833, 6.639, 9.373], [5.75, 9.959, 9.373], [3.833, 0.0, 9.373], [5.75, 3.32, 9.373], [3.832, 8.871, 10.192], [5.723, 12.196, 10.207], [3.832, 2.225, 10.243], [5.738, 5.516, 10.18], [7.665, 8.844, 10.163], [1.942, 12.196, 10.208], [7.666, 2.193, 10.196], [1.927, 5.516, 10.179], [7.665, 6.611, 11.7], [1.88, 9.993, 11.737], [7.664, 13.217, 11.8], [1.882, 3.307, 11.809], [3.831, 6.668, 11.717], [5.782, 9.994, 11.737], [3.832, 13.326, 11.868], [5.782, 3.306, 11.809], [3.831, 8.859, 12.478], [5.734, 12.156, 12.511], [3.832, 2.252, 12.578], [5.736, 5.564, 12.471], [7.665, 8.824, 12.458], [1.929, 12.158, 12.512], [7.665, 2.217, 12.513], [1.927, 5.564, 12.471], [1.892, 7.745, 13.302], [3.83, 11.035, 13.311], [1.754, 1.133, 13.622], [3.831, 4.486, 13.304], [5.771, 7.745, 13.299], [7.662, 10.829, 13.629], [5.91, 1.134, 13.624], [7.664, 4.607, 13.618], [8.946, 13.076, 15.273], [8.962, 10.438, 15.251], [8.94, 7.748, 15.24], [8.955, 5.063, 15.302], [8.957, 15.714, 15.3], [6.374, 13.076, 15.273], [6.36, 10.437, 15.253], [6.382, 7.747, 15.239], [6.368, 5.062, 15.303], [6.366, 15.713, 15.297], [11.494, 13.1, 15.407], [11.494, 10.439, 15.266], [11.494, 7.782, 15.393], [11.494, 5.113, 15.237], [11.494, 15.737, 15.43], [10.217, 14.397, 17.267], [10.207, 11.745, 17.24], [10.204, 9.12, 17.19], [10.21, 6.404, 17.195], [10.207, 3.792, 17.257], [7.661, 14.406, 17.271], [7.661, 11.787, 17.166], [7.661, 9.073, 17.21], [7.661, 6.459, 17.208], [7.662, 3.719, 17.203], [5.106, 14.398, 17.267], [5.116, 11.745, 17.24], [5.117, 9.12, 17.19], [5.112, 6.405, 17.195], [5.116, 3.792, 17.256], [8.939, 13.076, 19.174], [8.939, 10.42, 19.174], [8.939, 7.764, 19.174], [8.939, 5.108, 19.174], [8.939, 15.732, 19.174], [6.383, 13.076, 19.174], [6.383, 10.42, 19.174], [6.383, 7.764, 19.174], [6.383, 5.108, 19.174], [6.383, 15.732, 19.174], [11.494, 13.076, 19.174], [11.494, 10.42, 19.174], [11.494, 7.764, 19.174], [11.494, 5.108, 19.174], [11.494, 15.732, 19.174], [10.216, 14.404, 21.068], [10.216, 11.748, 21.068], [10.216, 9.092, 21.068], [10.216, 6.436, 21.068], [10.216, 3.781, 21.068], [7.661, 14.404, 21.068], [7.661, 11.748, 21.068], [7.661, 9.092, 21.068], [7.661, 6.436, 21.068], [7.661, 3.781, 21.068], [5.105, 14.404, 21.068], [5.105, 11.748, 21.068], [5.105, 9.092, 21.068], [5.105, 6.436, 21.068], [5.105, 3.781, 21.068]]}, "notes_on_the_results": {"warnings": ["The ceramic's top, from which the height is taken, is at its highest O, and 0.38 Å above the bare face's. Of the atoms in its outer 1 Å, 4 of 8 O have risen by 0.37 to 0.38 Å. The rest have kept their heights within 0.1 Å."]}, "run_times": ["search of a film's placings with PET-MAD (132 atoms): 142 s on 16 vCPUs (Intel Xeon).", "r²SCAN+rVV10 relaxation of a slab, 3 runs (72 to 132 atoms): 192 to 2,114 s each on 16 vCPUs (AMD EPYC, Intel Xeon).", "r²SCAN+rVV10 relaxation of a slab, 2 runs (60 atoms): 39 to 218 s each on 16 vCPUs (AMD EPYC, Intel Xeon).", "r²SCAN+rVV10 levels of a slab (132 atoms): 549 s on 16 vCPUs (AMD EPYC)."]}